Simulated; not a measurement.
{"series": "Monolayers of SnS's type, with X and Se above, Ge and Se below", "what_changes": "the element X", "about": "These values are gathered from the members' own records, and the series may have further members that aren't given here. A pair of members is compared in the methods that have both. The methods disagree on it if two put it in opposite orders, each by more than any stated margin, and it's otherwise too close to tell if one is within that margin. Signs are counted likewise. A percentage is null where the mean size is within the margin. Agreement between methods doesn't show that they're right.", "quantities": [{"quantity": "the size of the polarisation along x, in pC/m", "methods_and_checks": ["Plane-wave PAW DFT in VASP, for free-standing layers with static nuclei, each in its method's own structure. Any values in HSE06 or the RPA are instead single points on the r²SCAN+rVV10 structures. Each layer's type of structure is assumed, and it may never have been made in that form. The layer has two puckered planes, in a rectangular cell of 4 atoms. Its polar shift is the metals' along x (armchair), against the chalcogens that they face across the layer. The barrier is the top of the path over the polar form, with that form's lattice held. A free lattice could instead turn its polar axis by way of the form with the shift along the diagonal, which lies far lower. Polarisations, energies and gaps weren't checked against measurements. r²SCAN+rVV10's polar displacements are 21% off those measured in bulk crystals."], "members": [{"member": "GeSe", "note": "In r²SCAN+rVV10 and r²SCAN another form lies lower. In PBEsol and LDA its energies are single points with 20×20 k-points, which is finer than in most cases. Its own record lists a doubt.", "r²SCAN+rVV10": 494.0, "r²SCAN": 513.0, "PBEsol": 285.0, "LDA": 284.0, "HSE06": 489.0}, {"member": "SiGeSe₂ (Si and Se above, Ge and Se below)", "note": "In r²SCAN+rVV10, r²SCAN, PBEsol and LDA another form lies lower. In PBEsol and LDA its energies are single points with 20×20 k-points, which is finer than in most cases. Its own record lists a doubt.", "r²SCAN+rVV10": 558.0, "r²SCAN": 564.0, "PBEsol": 339.0, "LDA": 338.0, "HSE06": 555.0}], "agreement": {"margin": 2.0, "all methods": {"on_each_member's_sign": {"agree": 2, "disagree": 0}, "on_each_pair's_order": {"agree": 1, "disagree": 0}}, "r²SCAN against r²SCAN+rVV10": {"on_each_member's_sign": {"agree": 2, "disagree": 0}, "on_each_pair's_order": {"agree": 1, "disagree": 0}, "mean_difference": 12.5, "mean_absolute_difference_as_percent_of_the_mean_size": 2.4, "mean_absolute_difference_in_changes_between_members_as_percent_of_their_mean_size": 20.3}, "PBEsol against r²SCAN+rVV10": {"on_each_member's_sign": {"agree": 2, "disagree": 0}, "on_each_pair's_order": {"agree": 1, "disagree": 0}, "mean_difference": -214.0, "mean_absolute_difference_as_percent_of_the_mean_size": 40.7, "mean_absolute_difference_in_changes_between_members_as_percent_of_their_mean_size": 15.6}, "LDA against r²SCAN+rVV10": {"on_each_member's_sign": {"agree": 2, "disagree": 0}, "on_each_pair's_order": {"agree": 1, "disagree": 0}, "mean_difference": -215.0, "mean_absolute_difference_as_percent_of_the_mean_size": 40.9, "mean_absolute_difference_in_changes_between_members_as_percent_of_their_mean_size": 15.6}, "HSE06 against r²SCAN+rVV10": {"on_each_member's_sign": {"agree": 2, "disagree": 0}, "on_each_pair's_order": {"agree": 1, "disagree": 0}, "mean_difference": -4.0, "mean_absolute_difference_as_percent_of_the_mean_size": 0.8, "mean_absolute_difference_in_changes_between_members_as_percent_of_their_mean_size": 3.1}}}, {"quantity": "the barrier to uniform reversal with the lattice held, in meV per cell", "methods_and_checks": ["Plane-wave PAW DFT in VASP, for free-standing layers with static nuclei, each in its method's own structure. Any values in HSE06 or the RPA are instead single points on the r²SCAN+rVV10 structures. Each layer's type of structure is assumed, and it may never have been made in that form. The layer has two puckered planes, in a rectangular cell of 4 atoms. Its polar shift is the metals' along x (armchair), against the chalcogens that they face across the layer. The barrier is the top of the path over the polar form, with that form's lattice held. A free lattice could instead turn its polar axis by way of the form with the shift along the diagonal, which lies far lower. Polarisations, energies and gaps weren't checked against measurements. r²SCAN+rVV10's polar displacements are 21% off those measured in bulk crystals."], "members": [{"member": "GeSe", "note": "In r²SCAN+rVV10 and r²SCAN another form lies lower. In PBEsol and LDA its energies are single points with 20×20 k-points, which is finer than in most cases. Its own record lists a doubt.", "r²SCAN+rVV10": 391.85, "r²SCAN": 500.38, "PBEsol": 22.8, "LDA": 19.46, "HSE06": 366.29}, {"member": "SiGeSe₂ (Si and Se above, Ge and Se below)", "note": "In r²SCAN+rVV10, r²SCAN, PBEsol and LDA another form lies lower. In PBEsol and LDA its energies are single points with 20×20 k-points, which is finer than in most cases. Its own record lists a doubt.", "r²SCAN+rVV10": 686.65, "r²SCAN": 771.68, "PBEsol": 44.15, "LDA": 38.03, "HSE06": 689.36}], "agreement": {"margin": 0.5, "all methods": {"on_each_member's_sign": {"agree": 2, "disagree": 0}, "on_each_pair's_order": {"agree": 1, "disagree": 0}}, "r²SCAN against r²SCAN+rVV10": {"on_each_member's_sign": {"agree": 2, "disagree": 0}, "on_each_pair's_order": {"agree": 1, "disagree": 0}, "mean_difference": 96.8, "mean_absolute_difference_as_percent_of_the_mean_size": 17.9, "mean_absolute_difference_in_changes_between_members_as_percent_of_their_mean_size": 8.0}, "PBEsol against r²SCAN+rVV10": {"on_each_member's_sign": {"agree": 2, "disagree": 0}, "on_each_pair's_order": {"agree": 1, "disagree": 0}, "mean_difference": -506.0, "mean_absolute_difference_as_percent_of_the_mean_size": 93.8, "mean_absolute_difference_in_changes_between_members_as_percent_of_their_mean_size": 92.8}, "LDA against r²SCAN+rVV10": {"on_each_member's_sign": {"agree": 2, "disagree": 0}, "on_each_pair's_order": {"agree": 1, "disagree": 0}, "mean_difference": -511.0, "mean_absolute_difference_as_percent_of_the_mean_size": 94.7, "mean_absolute_difference_in_changes_between_members_as_percent_of_their_mean_size": 93.7}, "HSE06 against r²SCAN+rVV10": {"on_each_member's_sign": {"agree": 2, "disagree": 0}, "on_each_pair's_order": {"agree": 1, "disagree": 0}, "mean_difference": -11.4, "mean_absolute_difference_as_percent_of_the_mean_size": 2.6, "mean_absolute_difference_in_changes_between_members_as_percent_of_their_mean_size": 9.6}}}, {"quantity": "the energy with no polar shift over the polar form's, on that form's lattice, in meV per cell", "methods_and_checks": ["Plane-wave PAW DFT in VASP, for free-standing layers with static nuclei, each in its method's own structure. Any values in HSE06 or the RPA are instead single points on the r²SCAN+rVV10 structures. Each layer's type of structure is assumed, and it may never have been made in that form. The layer has two puckered planes, in a rectangular cell of 4 atoms. Its polar shift is the metals' along x (armchair), against the chalcogens that they face across the layer. The barrier is the top of the path over the polar form, with that form's lattice held. A free lattice could instead turn its polar axis by way of the form with the shift along the diagonal, which lies far lower. Polarisations, energies and gaps weren't checked against measurements. r²SCAN+rVV10's polar displacements are 21% off those measured in bulk crystals."], "members": [{"member": "GeSe", "note": "In r²SCAN+rVV10 and r²SCAN another form lies lower. In PBEsol and LDA its energies are single points with 20×20 k-points, which is finer than in most cases. Its own record lists a doubt.", "r²SCAN+rVV10": 556.0, "r²SCAN": 737.56, "PBEsol": 29.52, "LDA": 25.92, "HSE06": 518.86}, {"member": "SiGeSe₂ (Si and Se above, Ge and Se below)", "note": "In r²SCAN+rVV10, r²SCAN, PBEsol and LDA another form lies lower. In PBEsol and LDA its energies are single points with 20×20 k-points, which is finer than in most cases. Its own record lists a doubt.", "r²SCAN+rVV10": 890.49, "r²SCAN": 1041.93, "PBEsol": 59.31, "LDA": 52.06, "HSE06": 896.77}], "agreement": {"margin": 0.5, "all methods": {"on_each_member's_sign": {"agree": 2, "disagree": 0}, "on_each_pair's_order": {"agree": 1, "disagree": 0}}, "r²SCAN against r²SCAN+rVV10": {"on_each_member's_sign": {"agree": 2, "disagree": 0}, "on_each_pair's_order": {"agree": 1, "disagree": 0}, "mean_difference": 166.0, "mean_absolute_difference_as_percent_of_the_mean_size": 23.0, "mean_absolute_difference_in_changes_between_members_as_percent_of_their_mean_size": 9.0}, "PBEsol against r²SCAN+rVV10": {"on_each_member's_sign": {"agree": 2, "disagree": 0}, "on_each_pair's_order": {"agree": 1, "disagree": 0}, "mean_difference": -679.0, "mean_absolute_difference_as_percent_of_the_mean_size": 93.9, "mean_absolute_difference_in_changes_between_members_as_percent_of_their_mean_size": 91.1}, "LDA against r²SCAN+rVV10": {"on_each_member's_sign": {"agree": 2, "disagree": 0}, "on_each_pair's_order": {"agree": 1, "disagree": 0}, "mean_difference": -684.0, "mean_absolute_difference_as_percent_of_the_mean_size": 94.6, "mean_absolute_difference_in_changes_between_members_as_percent_of_their_mean_size": 92.2}, "HSE06 against r²SCAN+rVV10": {"on_each_member's_sign": {"agree": 2, "disagree": 0}, "on_each_pair's_order": {"agree": 1, "disagree": 0}, "mean_difference": -15.4, "mean_absolute_difference_as_percent_of_the_mean_size": 3.0, "mean_absolute_difference_in_changes_between_members_as_percent_of_their_mean_size": 13.0}}}, {"quantity": "the polar shift along x, in Å", "methods_and_checks": ["Plane-wave PAW DFT in VASP, for free-standing layers with static nuclei, each in its method's own structure. Any values in HSE06 or the RPA are instead single points on the r²SCAN+rVV10 structures. Each layer's type of structure is assumed, and it may never have been made in that form. The layer has two puckered planes, in a rectangular cell of 4 atoms. Its polar shift is the metals' along x (armchair), against the chalcogens that they face across the layer. The barrier is the top of the path over the polar form, with that form's lattice held. A free lattice could instead turn its polar axis by way of the form with the shift along the diagonal, which lies far lower. Polarisations, energies and gaps weren't checked against measurements. r²SCAN+rVV10's polar displacements are 21% off those measured in bulk crystals."], "members": [{"member": "GeSe", "note": "In r²SCAN+rVV10 and r²SCAN another form lies lower. In PBEsol and LDA its energies are single points with 20×20 k-points, which is finer than in most cases. Its own record lists a doubt.", "r²SCAN+rVV10": 0.577, "r²SCAN": 0.648, "PBEsol": 0.245, "LDA": 0.233}, {"member": "SiGeSe₂ (Si and Se above, Ge and Se below)", "note": "In r²SCAN+rVV10, r²SCAN, PBEsol and LDA another form lies lower. In PBEsol and LDA its energies are single points with 20×20 k-points, which is finer than in most cases. Its own record lists a doubt.", "r²SCAN+rVV10": 0.682, "r²SCAN": 0.735, "PBEsol": 0.283, "LDA": 0.27}], "agreement": {"margin": 0.01, "all methods": {"on_each_member's_sign": {"agree": 2, "disagree": 0}, "on_each_pair's_order": {"agree": 1, "disagree": 0}}, "r²SCAN against r²SCAN+rVV10": {"on_each_member's_sign": {"agree": 2, "disagree": 0}, "on_each_pair's_order": {"agree": 1, "disagree": 0}, "mean_difference": 0.062, "mean_absolute_difference_as_percent_of_the_mean_size": 9.8, "mean_absolute_difference_in_changes_between_members_as_percent_of_their_mean_size": 17.1}, "PBEsol against r²SCAN+rVV10": {"on_each_member's_sign": {"agree": 2, "disagree": 0}, "on_each_pair's_order": {"agree": 1, "disagree": 0}, "mean_difference": -0.366, "mean_absolute_difference_as_percent_of_the_mean_size": 58.1, "mean_absolute_difference_in_changes_between_members_as_percent_of_their_mean_size": 63.8}, "LDA against r²SCAN+rVV10": {"on_each_member's_sign": {"agree": 2, "disagree": 0}, "on_each_pair's_order": {"agree": 1, "disagree": 0}, "mean_difference": -0.378, "mean_absolute_difference_as_percent_of_the_mean_size": 60.0, "mean_absolute_difference_in_changes_between_members_as_percent_of_their_mean_size": 64.8}}}, {"quantity": "the gap, in eV", "methods_and_checks": ["Plane-wave PAW DFT in VASP, for free-standing layers with static nuclei, each in its method's own structure. Any values in HSE06 or the RPA are instead single points on the r²SCAN+rVV10 structures. Each layer's type of structure is assumed, and it may never have been made in that form. The layer has two puckered planes, in a rectangular cell of 4 atoms. Its polar shift is the metals' along x (armchair), against the chalcogens that they face across the layer. The barrier is the top of the path over the polar form, with that form's lattice held. A free lattice could instead turn its polar axis by way of the form with the shift along the diagonal, which lies far lower. Polarisations, energies and gaps weren't checked against measurements. r²SCAN+rVV10's polar displacements are 21% off those measured in bulk crystals."], "members": [{"member": "GeSe", "note": "In r²SCAN+rVV10 and r²SCAN another form lies lower. In PBEsol and LDA its energies are single points with 20×20 k-points, which is finer than in most cases. Its own record lists a doubt.", "r²SCAN+rVV10": 1.577, "r²SCAN": 1.799, "PBEsol": 0.867, "PBEsol with spin–orbit coupling": 0.84, "LDA": 0.807, "HSE06": 1.878}, {"member": "SiGeSe₂ (Si and Se above, Ge and Se below)", "note": "In r²SCAN+rVV10, r²SCAN, PBEsol and LDA another form lies lower. In PBEsol and LDA its energies are single points with 20×20 k-points, which is finer than in most cases. Its own record lists a doubt.", "r²SCAN+rVV10": 1.538, "r²SCAN": 1.675, "PBEsol": 0.599, "PBEsol with spin–orbit coupling": 0.568, "LDA": 0.565, "HSE06": 1.898}], "agreement": {"margin": 0.02, "all methods": {"on_each_member's_sign": {"agree": 2, "disagree": 0}, "on_each_pair's_order": {"agree": 0, "disagree": 0, "too_close_to_tell": 1}}, "r²SCAN against r²SCAN+rVV10": {"on_each_member's_sign": {"agree": 2, "disagree": 0}, "on_each_pair's_order": {"agree": 1, "disagree": 0}, "mean_difference": 0.179, "mean_absolute_difference_as_percent_of_the_mean_size": 11.5, "mean_absolute_difference_in_changes_between_members_as_percent_of_their_mean_size": 217.9}, "PBEsol against r²SCAN+rVV10": {"on_each_member's_sign": {"agree": 2, "disagree": 0}, "on_each_pair's_order": {"agree": 1, "disagree": 0}, "mean_difference": -0.825, "mean_absolute_difference_as_percent_of_the_mean_size": 52.9, "mean_absolute_difference_in_changes_between_members_as_percent_of_their_mean_size": 587.2}, "PBEsol with spin–orbit coupling against r²SCAN+rVV10": {"on_each_member's_sign": {"agree": 2, "disagree": 0}, "on_each_pair's_order": {"agree": 1, "disagree": 0}, "mean_difference": -0.854, "mean_absolute_difference_as_percent_of_the_mean_size": 54.8, "mean_absolute_difference_in_changes_between_members_as_percent_of_their_mean_size": 597.4}, "LDA against r²SCAN+rVV10": {"on_each_member's_sign": {"agree": 2, "disagree": 0}, "on_each_pair's_order": {"agree": 1, "disagree": 0}, "mean_difference": -0.871, "mean_absolute_difference_as_percent_of_the_mean_size": 56.0, "mean_absolute_difference_in_changes_between_members_as_percent_of_their_mean_size": 520.5}, "HSE06 against r²SCAN+rVV10": {"on_each_member's_sign": {"agree": 2, "disagree": 0}, "on_each_pair's_order": {"agree": 0, "disagree": 0, "too_close_to_tell": 1}, "mean_difference": 0.33, "mean_absolute_difference_as_percent_of_the_mean_size": 21.2, "mean_absolute_difference_in_changes_between_members_as_percent_of_their_mean_size": 151.3}}}]}